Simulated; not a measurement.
{"formula": "Sr3Fe2GeO9", "space_group": "P-3m1", "property": "band gap", "method": {"name": "HSE06, without phonons or spin–orbit coupling", "program": "dft", "known_error": "In our tests HSE06 and r²SCAN disagreed on which magnets are half-metals, as on Co₂MnSi and Co₂FeSi, and we have no test of one spin's gap against measurement."}, "notes": ["HSE06 exaggerates a metal's splitting of the spins, and can make a half-metal of one that really has no such gap, or no moments.", "The calculation keeps the crystal's symmetry, so it could miss a gap that needs orbitals or charges to order, or atoms to pair.", "The remaining notes are on the crystal's structure and ground state.", "r²SCAN+U can choose the wrong magnetic order, or give one to a crystal that really has none."], "caution": "Some of these results are doubtful; see the notes after them.", "values": {"band_gap_eV": 0.0, "gap_of_one_spin_eV": 2.37, "sizes_of_the_largest_moments_within_atomic_spheres_μB": {"Fe": 3.55}}, "structure": {"cell": {"a": 5.436, "c": 6.646}, "sites": [["Sr", "1a", 0, 0, 0], ["Sr", "2d", "1/3", "2/3", 0.3337], ["Fe", "2d", "1/3", "2/3", 0.8305], ["Ge", "1b", 0, 0, 0.5], ["O", "3e", 0.5, 0, 0], ["O", "6i", 0.1643, 0.8357, 0.6641]], "relaxed_in": "r²SCAN+U (U = 2.5 eV on Fe)", "starting_structure": "a calculated one from the Alexandria database"}, "ground_state": {"method": "r²SCAN+U", "program": "dft", "energy_above_hull_meV_per_atom": 34, "band_gap_eV": 0.0, "magnetic_order": "ferromagnetic"}, "notes_on_the_results": {"notes": ["It is a half-metal in HSE06: the minority spin has a gap of 2.37 eV, with the Fermi level about 0.2 eV above the gap's lower edge.", "In r²SCAN+U it isn't a half-metal.", "HSE06's run for the gap ends with other moments than the ground state's: the net moment per formula unit goes from 8.33 to 8.00 μB.", "The remaining notes are on the crystal's structure and ground state.", "The crystal comes out as a metal with its U, which suits insulators: a U favours moments, and an order of charges or orbitals that would open a gap can be missed."]}, "run_times": {"this_property": ["HSE06 single point with band energies, 2 runs (15 atoms, 100 k-points, bands at 8 k-points, spin-polarised): 3.6 to 4.6 min each on 16 vCPUs (AMD EPYC).", "PBEsol+U single point, 6 runs (15 atoms, 18 k-points, spin-polarised): 6 to 15 s each on 4 vCPUs (AMD EPYC), summing to 64 s.", "PBEsol+U search for the lowest filling of the orbitals (15 atoms, 18 k-points, spin-polarised, light settings): 6 s on 4 vCPUs (AMD EPYC).", "Together these used 2.3 vCPU-hours."]}}